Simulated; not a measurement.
{"formula": "Ag4Ga", "space_group": "I4/m", "property": "electric field gradients and quadrupole couplings", "method": {"name": "r²SCAN", "program": "dft", "known_error": "In our tests on 74 crystals, 83 quadrupole couplings of various elements lay typically 10% from the measured ones, and within 25% four times in five, though small ones can be far off."}, "notes": ["The gradients are for atoms at rest. Vzz is the tensor's principal value of largest size. A coupling is the size of eQVzz/h, for the isotope's tabulated quadrupole moment Q (Stone, IAEA, INDC(NDS)-0833, 2021)."], "caution": "Some of these results are doubtful; see the notes after them.", "values": {"sites": {"Ag": {"Vzz_1e21_V_per_m2": 1.53, "asymmetry": 0.32}, "Ga": {"Vzz_1e21_V_per_m2": 0.77, "asymmetry": 0.0, "Vzz_axis": "along c", "isotope": "69Ga", "quadrupole_coupling_size_MHz": 3.17, "highest_NQR_line_MHz": 1.58}}}, "structure": {"cell": {"a": 6.418, "c": 4.132}, "sites": [["Ag", "8h", 0.1993, 0.3939, 0], ["Ga", "2a", 0, 0, 0]], "relaxed_in": "r²SCAN", "starting_structure": "a calculated one from the Alexandria database"}, "ground_state": {"method": "r²SCAN", "program": "dft", "energy_above_hull_meV_per_atom": 22, "magnetic_order": "none"}, "notes_on_the_results": {"notes": ["By Löwdin's projections, Ga's p orbital along the axis of Vzz holds 0.87 electrons, and the two across it 0.93 each on average. These counts move charge from anions to cations, so they compare only between sites with like neighbours, and to about 0.03 electron. In our tests an imbalance of under 0.2 electron followed the gradient poorly.", "At Ag, a coarser mesh of k-points may change the gradient by up to a quarter, or by 0.04 × 10²¹ V/m² where it is small."]}, "run_times": {"this_property": ["r²SCAN single point with electric field gradients (5 atoms, 4,860 k-points): 14 s on 16 vCPUs (AMD EPYC).", "r²SCAN single point with electric field gradients (5 atoms, 2,592 k-points): 31 s on 4 vCPUs (AMD EPYC).", "r²SCAN single point (5 atoms, 1,215 k-points): 21 s on 4 vCPUs (AMD EPYC).", "Together these used 7.2 vCPU-minutes."]}}